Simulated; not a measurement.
{"formula": "ZrRhAg2", "space_group": "I4/mmm", "property": "Bader charges", "method": {"name": "r²SCAN, with Bader's analysis of the density", "program": "our DFT code", "known_error": "In our tests on over 100 crystals, our DFT code's and VASP's mean charges of an element differed by 0.01 e in the median, and by about 0.3 e at most, in perchlorates, where our DFT code's match a calculation with all the electrons."}, "notes": ["A Bader charge is not an oxidation state: in a salt it's usually smaller, and in an alloy it also counts how the atoms share the space.", "Our own script averages the atoms' charges, and gives any maximum of the density on a bond between two like atoms of a non-metal or metalloid to those atoms.", "Electrons between the atoms, as in an electride, count as an atom's unless the density has a maximum there."], "structure": {"cell": {"a": 3.842, "c": 9.196}, "sites": [["Zr", "2a", 0, 0, 0], ["Rh", "2b", 0, 0, 0.5], ["Ag", "4d", 0, 0.5, 0.25]], "relaxed_in": "r²SCAN", "starting_structure": "a calculated one from the Alexandria database"}, "values": {"mean_charges_e": {"Zr": 1.67, "Rh": -0.98, "Ag": -0.35}, "mean_basin_volumes_Å3": {"Zr": 13.4, "Rh": 19.6, "Ag": 17.4}}, "ground_state": {"method": "r²SCAN", "program": "our DFT code", "energy_above_hull_meV_per_atom": 84, "magnetic_order": "none"}, "run_times": {"this_property": ["Our DFT code, r²SCAN single point with Bader charges (4 atoms, 3,200 k-points): 19 s on 4 vCPUs (Intel Xeon)."]}}